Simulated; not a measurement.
{"formula": "KNdS2", "space_group": "R-3m", "property": "point defect", "of": {"defect": "Co on Nd's site"}, "method": {"name": "HSE06 supercell at one k-point, with the atoms held where r²SCAN+rVV10 left them after a search in PBEsol, and corrected for its size", "program": "VASP 6.6.1, with our DFT code for the band gap and the permittivities, and pydefect 0.10.1 for the correction", "known_error": "Twelve levels of V to Ni in five semiconductors, none an oxide or halide, lay 0.2 eV too near the valence band on average and up to 0.75."}, "notes": ["Charges from +4 to −4 were calculated, in a supercell of 48 atoms whose images lie 11.3 Å apart. There, at one mean-value k-point, away from Γ, VASP relaxed 54 defect structures with PBEsol, and then, with r²SCAN+rVV10, the best at each charge that the defect held. A relaxation stops, often at its first step in the second functional, once it is predicted to gain under 4 meV more in the first or 8 meV in the second, and that gain is counted. One that runs out of steps may have up to 50 meV left. The size correction (after Kumagai and Oba) uses a static permittivity of 7.2 to 14.5 by axis.", "Where Co has a partly filled d or f shell, its levels are less sure, since its structures and spins come from semilocal functionals, and a hybrid too can misplace such a shell.", "An electron that might trap itself beside it wasn't sought. Only the nearest neighbours are listed, so longer bonds may be left out.", "The remaining notes are on the crystal's structure and ground state.", "Nd is calculated as trivalent, with its 4f electrons held in the core, so their moment and levels are left out. Its PAW file is pslibrary's, regenerated with an added f projector that was set by agreement with VASP.", "The gap in r²SCAN+rVV10 is usually too narrow, but the 4f levels that are left out, above all Pr's and Tb's, can really lie inside a wide gap, and make the real one narrower still."], "caution": "Some of these results are doubtful; see the notes after them.", "structure": {"cell": {"a": 4.17, "c": 21.857}, "sites": [["K", "3a", 0, 0, 0], ["Nd", "3b", 0, 0, 0.5], ["S", "6c", 0, 0, 0.237]], "relaxed_in": "r²SCAN+rVV10", "starting_structure": "a measured one from the Crystallography Open Database"}, "values": {"host_band_gap_eV": 3.13, "stable_charges": [4, 3, 2, -1, -2], "transition_levels": [{"charges": "+4/+3", "above_valence_band_eV": 0.38, "below_conduction_band_eV": 2.75}, {"charges": "+3/+2", "above_valence_band_eV": 0.69, "below_conduction_band_eV": 2.44}, {"charges": "+2/-1", "above_valence_band_eV": 0.75, "below_conduction_band_eV": 2.38}, {"charges": "-1/-2", "above_valence_band_eV": 2.75, "below_conduction_band_eV": 0.38}]}, "ground_state": {"method": "r²SCAN+rVV10", "program": "our DFT code", "energy_above_hull_meV_per_atom": 0, "magnetic_order_without_4f_moments": "none"}, "notes_on_the_results": {"notes": ["VASP then ran HSE06 on eight of the defect's structures and on the perfect cell, with the atoms held. Those are the states that were stable in r²SCAN or might become so, with any other spin that lay lowest in PBEsol but that neither of the two could hold, and the hybrid hasn't tested any other charge. The valence-band top is the perfect cell's highest level, moved by r²SCAN's step from its k-point to the true top, and the gap of 3.1 eV is HSE06's by our DFT code. The 4f electrons of Nd are held in the core, so any band edge, level or trapping that they would bring is left out.", "As the Fermi level rises through the gap, the defect's charge goes from +4 to +3, then +2, then −1, then −2. (+4/+3) lies 0.38 eV above the valence-band top and 2.75 eV below the conduction-band bottom. (+3/+2) lies 0.69 eV above the valence-band top and 2.44 eV below the conduction-band bottom. (+2/−1) lies 0.75 eV above the valence-band top and 2.38 eV below the conduction-band bottom. It takes more than one electron at once (negative U), and there the charge +1 lies 0.40 eV higher and 0 lies 0.17 eV higher. (−1/−2) lies 2.75 eV above the valence-band top and 0.38 eV below the conduction-band bottom.", "Counting from the valence-band top, the study from r²SCAN+rVV10's energies, in the same gap, has (+4/+3) at 0.47 eV; (+3/+2) at 0.55 eV; (+2/+1) at 0.62 eV; (+1/0) at 0.85 eV; (0/−1) at 0.98 eV; (−1/−2) at 2.46 eV.", "At a charge of −1, with three unpaired electrons and 94% of the atoms' spin on one Co, it has 3 S at 2.34 Å, where Nd had 6 S at 2.86 Å (of which 3 S are now 3.41 to 3.51 Å away), and lies 0.8 Å off the site. At a charge of −2, with two unpaired electrons and 97% of the atoms' spin on one Co, it has 3 S at 2.30 Å, where Nd had 6 S at 2.86 Å (of which 3 S are now 3.89 to 4.03 Å away), and lies 1.3 Å off the site. At a charge of +2, with four unpaired electrons and 79% of the atoms' spin on one Co, it has 6 S at 2.21 to 2.82 Å, where Nd had 6 S at 2.86 Å, and lies 0.6 Å off the site, and 2 S atoms have moved 0.9 to 1.0 Å towards the defect's site, and two S have formed a bond of 2.12 Å. At a charge of +3, with one unpaired electron and 88% of the atoms' spin on one Co, it has 4 S at 2.20 to 2.26 Å, where Nd had 6 S at 2.86 Å (of which 2 S are now 3.46 Å away), and lies 1.1 Å off the site, and one S atom has moved 2.3 Å towards the defect's site, and two S have formed a bond of 2.11 Å. At a charge of +4, with four unpaired electrons and 79% of the atoms' spin on one Co, it has 4 S at 2.16 to 2.26 Å, where Nd had 6 S at 2.86 Å (of which 2 S are now 3.43 to 3.46 Å away), and lies 1.2 Å off the site, and one S atom has moved 2.3 Å towards the defect's site, and two S have formed a bond of 2.09 Å.", "In HSE06 some of the charge is in a band at a charge of −4, so that state is left out.", "At a charge of +3, HSE06 leaves a force of 0.9 eV/Å, net of any in the perfect cell, on an atom, so that state might gain up to some tenths of an eV by relaxing.", "In r²SCAN another spin lay about as low at a charge of +3 and 0. The hybrid may not have been run with that spin, so such a charge may be more stable than it seems here.", "HSE06 often makes so wide a gap too narrow, by a few tenths of an eV or, in the widest, by over 2 eV, so levels may lie further from one edge or both than is given, and one just inside the true gap may be missed.", "The remaining notes are on the crystal's structure and ground state.", "Learned potentials relaxed some other structures of this formula and put them higher, and DFT didn't calculate them, so one may still be lower."]}, "run_times": {"this_property": ["Our DFT code, r²SCAN single point, 2 runs (4 atoms): 9 s (108 k-points) and 13 s (392 k-points) on 4 vCPUs (Intel Xeon).", "Our DFT code, r²SCAN single point with band energies, 3 runs (4 atoms): from 6 s (108 k-points, bands at 8 k-points) to 12 s (196 k-points, bands at 4 k-points) on 4 vCPUs (Intel Xeon), summing to 28 s.", "Our DFT code, HSE06 single point (4 atoms, 108 k-points): 22 s on 16 vCPUs (Intel Xeon).", "Our DFT code, r²SCAN DFPT Γ-point phonons, permittivity and Born charges with their ground state (4 atoms, 108 k-points, 144-point k-mesh for the field's response in a reduced basis, 400-point k-mesh for the sum of the electric susceptibility): 4.4 min on 4 vCPUs (Intel Xeon).", "pydefect, finite-size charge corrections, 69 runs: 2 to 3 s each on 4 vCPUs, summing to 2.7 min.", "Its runs, timed or not, include those on the perfect crystal, and the semilocal search for the defect's structures."]}}